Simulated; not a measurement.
{"formula": "Ag4HgGe2S7", "space_group": "Cc", "property": "surface energy and band edges", "of": {"face": "(1 1 0)", "terminations": ["Ag, with S at 0.16 Å beneath it as cut", "S, with Hg at 0.12 Å beneath it as cut"]}, "method": {"name": "r²SCAN on a slab", "program": "dft"}, "notes": ["The cut breaks 7.0 Ag–S (2.53 to 2.70 Å), 2.0 Hg–S (2.60 Å) and 1.0 Ge–S (2.30 Å) bonds per nm², for the two new faces together.", "The slab's two sides differ, so its energy and stress are their means, and any pair of numbers is in the order of the terminations.", "The slab is bare and stoichiometric. A learned potential (PET-OMat) chose its cut.", "The values leave out spin–orbit coupling.", "The remaining notes are on the crystal's structure and ground state.", "r²SCAN puts Cu's and Ag's filled d levels too high, so such a compound's gap is typically 0.6 to 1.1 eV too narrow, and can close."], "caution": "Some of these results are doubtful; see the notes after them.", "structure": {"cell": {"a": 17.621, "b": 6.818, "c": 10.585, "beta": 92.79}, "sites": [["Ag", "4a", 0, 0.1067, 0], ["Ag", "4a", 0.0644, 0.2815, 0.3645], ["Ag", "4a", 0.2144, 0.3136, 0.0716], ["Ag", "4a", 0.2775, 0.1711, 0.4555], ["Hg", "4a", 0.4293, 0.1648, 0.186], ["Ge", "4a", 0.1385, 0.179, 0.7119], ["Ge", "4a", 0.3487, 0.3291, 0.7844], ["S", "4a", 0.0495, 0.3299, 0.8215], ["S", "4a", 0.1074, 0.1254, 0.1683], ["S", "4a", 0.1638, 0.3384, 0.5404], ["S", "4a", 0.2439, 0.1703, 0.8556], ["S", "4a", 0.3147, 0.3594, 0.2522], ["S", "4a", 0.3902, 0.1855, 0.6122], ["S", "4a", 0.4342, 0.2882, 0.9418]], "relaxed_in": "r²SCAN", "starting_structure": "a calculated one from the Materials Project", "slab": {"atoms": 84, "thickness_A": 19.1, "surface_cell": {"a": 9.45, "b": 10.58, "gamma": 92.6}}}, "values": {"mean_surface_energy_J_per_m2": null, "ionisation_energy_eV": null, "electron_affinity_eV": null}, "ground_state": {"method": "r²SCAN", "program": "dft", "energy_above_hull_meV_per_atom": 3, "magnetic_order": "none"}, "notes_on_the_results": {"notes": ["As cut, the slab has an electric field inside, from a polar cut or from charge that passes between its sides, and it wasn't relaxed. Another termination of this face needn't have one. Such a field tilts a slab's levels, and makes its energy depend on its thickness. So its figures are unreliable, and none is given as a value."], "on_the_method": {"known_error": "None applies, since it gives no value."}}, "run_times": {"this_property": ["The learned potential PET-OMat, first guess at the structure, which DFT may not use (28 atoms): 10 s on 4 vCPUs (AMD EPYC).", "The learned potential PET-OMat, screening and relaxations of candidate slabs, 7 runs: from 80 s (at most 128 atoms, 1 face) to 13 min (at most 128 atoms, 16 faces) on 16 vCPUs, summing to 32 min.", "r²SCAN single point, 45 runs: from 29 s (28 atoms, 54 k-points) to 16 min (168 atoms, 24 k-points, cell with vacuum) on 16 vCPUs (AMD EPYC), summing to 3.3 h.", "r²SCAN relaxation in a fixed cell, 4 runs (cell with vacuum): from 2.7 min (84 atoms, 4 k-points, 8 steps) to 13 min (140 atoms, 9 k-points, 11 steps) on 16 vCPUs (AMD EPYC), summing to 24 min.", "r²SCAN single point with band energies, 2 runs: 19 s (28 atoms, 30 k-points, bands at 1 k-point) and 15 min (140 atoms, 20 k-points, bands at 14 k-points, cell with vacuum) on 16 vCPUs (AMD EPYC).", "HSE06 single point with band energies (28 atoms, 30 k-points, bands at 3 k-points): 1.7 min on 32 vCPUs (AMD EPYC).", "HSE06 single point (84 atoms, 4 k-points, cell with vacuum): 3.6 h on 32 vCPUs (Intel Xeon).", "Together these used 186 vCPU-hours.", "These runs were for 12 cuts of its faces together."]}}